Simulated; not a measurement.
{"material": "amorphous Si₀.₈Hf₀.₂O₂ on Si", "family": "amorphous insulators on silicon, germanium and other cubic channels", "design": {"channel": "Si", "host": "Si", "guest": "Hf", "share": 0.2, "nitrogen": 0}, "what": "one periodic stack of amorphous Si₀.₈Hf₀.₂O₂ and Si(001), with two interfaces", "formula": "Hf8O96Si120", "method": "A stack is periodic, with two abrupt interfaces on Si(001), and has no native oxide, interlayer, hydrogen or fixed charge. The insulator has just enough extra anions to take the electrons of the faces' cut bonds. The insulator was melted and quenched between the faces by the learned potential PET-MAD, with every mass set to 25 u, under restraints that keep the channel whole, its back bonds free of anions, the anions apart and the film unpolarised. Then r²SCAN relaxed it for up to about eight steps at one k-point, with the channel's inner planes held, and lined up the two sides by the potentials at their atoms. The insulator's edges are medians over 6 cells of the glass alone, which PET-MAD quenched and r²SCAN relaxed. They are from PBE0 with 1/ε∞ of exact exchange, in one snapshot of PET-MAD's zero-point and 300 K vibrations. The channel's edges are HSE06's at r²SCAN's lattice, with the valence edge raised as spin–orbit coupling raises r²SCAN's. The code is our DFT code, but for the channel's lattice and spin–orbit shift and the glass's ε∞, which are VASP's.", "check_against_measurements": {"summary": "This method failed its check, against internal photoemission from one group on 12 channels and photoemission from seven groups on silicon. Between channels, a change in the insulator's conduction edge over the channel's valence edge was 0.68 eV off (root mean square), where 0.5 was allowed and predicting no change gives 0.70. A change of insulator was 0.69 eV off for electrons, against 0.64, and 0.87 for holes, against 0.92. Without silica, both were about twice as far off as predicting no change. Against internal photoemission, the conduction edges of insulators other than silica lay 0.5 eV too low on silicon, on average, and 0.5 eV too high on germanium. Barriers for holes were 0.7 eV too high on average, and Al₂O₃'s and HfO₂'s on silicon 0.9 to 2.3 eV too high. Nine of the alloy channels weren't compared, SiGe among them. The channel's gap, which the barrier for electrons subtracts, is unchecked, as are the density, the permittivity and the bonds.", "properties": {}}, "caveats": ["The potential feels no long-range field, and it sets where the ions near the interface end up, and so the interface's dipole. Melting eight pairs again in r²SCAN moved their mean barriers by up to 0.7 eV, and the standard errors leave that out.", "A stack has a gap if r²SCAN gives it over 0.3 eV at its one k-point. The others are averaged in, and the mean is unsound if they are the majority.", "By our own rule, a cell is partly crystallised if its cations' strongest Bragg peak is over half a perfect crystal's. Glassy ones have 0.15 to 0.4 of it, and some lie between.", "The hybrid's gaps of these glasses can miss those of real films by about 2 eV either way. Silica's is 9.9 eV against a measured 8.9 (Afanas'ev and Stesmans, 2000)."], "against_photoemission": "This very pair wasn't compared. In the check's Si₀.₆Hf₀.₄O₂ on Si, the insulator's conduction edge over the channel's valence edge is 0.28 eV above one group's measured value, and the barrier for holes is 1.22 eV above one group's measured value. In the check's SiO₂ on Si, the insulator's conduction edge over the channel's valence edge is 0.11 eV below the median of 3 series of measurements (whose values span 0.2 eV), and the barrier for holes is 1.13 eV above the median of 5 series of measurements (whose values span 0.5 eV). This design may miss by another amount.", "this_stack": {"electron_barrier_ev": 2.59, "hole_barrier_ev": 5.252, "r2scan_gap_at_one_k_point_ev": 1.302}, "mean_of_all_stacks": {"electron_barrier_ev": 2.682, "hole_barrier_ev": 5.157, "percent_with_a_gap": 100.0}, "partly_crystallised": false, "strongest_bragg_peak_of_the_cations": 0.198, "mean_atom_of_the_channel_faces": {"bonds_to_insulator_anions": 2.0, "bonds_to_insulator_cations": 0.0, "bonds_along_the_face": 0.0, "share_with_under_four_bonds": 0.0}, "largest_force_left_ev_angstrom": 0.095, "quench_ps": 13.8, "structure_from_learned_potential": {"lattice_angstrom": [[10.88, 0.0, 0.0], [0.0, 10.88, 0.0], [0.0, 0.0, 31.403]], "sites_fractional": [["Si", 0.0317, 0.0279, 0.4295], ["Si", 0.248, 0.22, 0.4307], ["Si", 0.0219, 0.5121, 0.437], ["Si", 0.2364, 0.7115, 0.4285], ["Si", 0.5046, 0.0167, 0.4316], ["Si", 0.7258, 0.2117, 0.4293], ["Si", 0.5119, 0.5189, 0.4236], ["Si", 0.724, 0.7126, 0.4428], ["Si", 0.1294, 0.3703, 0.3934], ["Si", 0.3754, 0.1171, 0.384], ["Si", 0.1295, 0.87, 0.3915], ["Si", 0.3742, 0.6228, 0.3813], ["Si", 0.628, 0.3683, 0.389], ["Si", 0.8789, 0.1209, 0.3875], ["Si", 0.6256, 0.8663, 0.3966], ["Si", 0.8739, 0.6203, 0.3954], ["Si", 0.001, 0.2533, 0.347], ["Si", 0.2465, 0.9925, 0.3449], ["Si", 0.9958, 0.7485, 0.3491], ["Si", 0.2449, 0.4921, 0.345], ["Si", 0.4999, 0.2505, 0.345], ["Si", 0.7476, 0.9919, 0.3483], ["Si", 0.5041, 0.7559, 0.346], ["Si", 0.7529, 0.4992, 0.3478], ["Si", 0.125, 0.125, 0.3031], ["Si", 0.375, 0.375, 0.3031], ["Si", 0.125, 0.625, 0.3031], ["Si", 0.375, 0.875, 0.3031], ["Si", 0.625, 0.125, 0.3031], ["Si", 0.875, 0.375, 0.3031], ["Si", 0.625, 0.625, 0.3031], ["Si", 0.875, 0.875, 0.3031], ["Si", 0.0, 0.0, 0.2598], ["Si", 0.25, 0.25, 0.2598], ["Si", 0.0, 0.5, 0.2598], ["Si", 0.25, 0.75, 0.2598], ["Si", 0.5, 0.0, 0.2598], ["Si", 0.75, 0.25, 0.2598], ["Si", 0.5, 0.5, 0.2598], ["Si", 0.75, 0.75, 0.2598], ["Si", 0.125, 0.375, 0.2165], ["Si", 0.375, 0.125, 0.2165], ["Si", 0.125, 0.875, 0.2165], ["Si", 0.375, 0.625, 0.2165], ["Si", 0.625, 0.375, 0.2165], ["Si", 0.875, 0.125, 0.2165], ["Si", 0.625, 0.875, 0.2165], ["Si", 0.875, 0.625, 0.2165], ["Si", 0.0, 0.25, 0.1732], ["Si", 0.25, 0.0, 0.1732], ["Si", 0.0, 0.75, 0.1732], ["Si", 0.25, 0.5, 0.1732], ["Si", 0.5, 0.25, 0.1732], ["Si", 0.75, 0.0, 0.1732], ["Si", 0.5, 0.75, 0.1732], ["Si", 0.75, 0.5, 0.1732], ["Si", 0.125, 0.125, 0.1299], ["Si", 0.375, 0.375, 0.1299], ["Si", 0.125, 0.625, 0.1299], ["Si", 0.375, 0.875, 0.1299], ["Si", 0.625, 0.125, 0.1299], ["Si", 0.875, 0.375, 0.1299], ["Si", 0.625, 0.625, 0.1299], ["Si", 0.875, 0.875, 0.1299], ["Si", 0.0053, 0.9962, 0.0841], ["Si", 0.2585, 0.2498, 0.0851], ["Si", 0.0019, 0.4993, 0.0878], ["Si", 0.2547, 0.751, 0.0836], ["Si", 0.4968, 0.0032, 0.0843], ["Si", 0.7554, 0.2442, 0.0877], ["Si", 0.492, 0.501, 0.0866], ["Si", 0.753, 0.7516, 0.087], ["Si", 0.1327, 0.3811, 0.0452], ["Si", 0.3875, 0.1381, 0.0362], ["Si", 0.1441, 0.8854, 0.0376], ["Si", 0.3737, 0.6207, 0.0378], ["Si", 0.6234, 0.3705, 0.0498], ["Si", 0.8763, 0.1212, 0.0416], ["Si", 0.6291, 0.8781, 0.0438], ["Si", 0.884, 0.6286, 0.0447], ["Si", 0.027, 0.2362, 0.0058], ["Si", 0.2455, 0.0465, 0.9887], ["Si", 0.0244, 0.7404, 0.0016], ["Si", 0.2149, 0.5215, 0.9935], ["Si", 0.545, 0.2461, 0.994], ["Si", 0.7294, 0.0187, 0.9974], ["Si", 0.5392, 0.7214, 0.0035], ["Si", 0.7355, 0.5073, 0.0109], ["O", 0.0952, 0.1241, 0.8939], ["O", 0.1359, 0.3529, 0.6569], ["O", 0.5788, 0.9563, 0.8258], ["O", 0.4148, 0.2302, 0.6343], ["Si", 0.8281, 0.2152, 0.8592], ["O", 0.3605, 0.396, 0.5368], ["Si", 0.9098, 0.9687, 0.5185], ["O", 0.6747, 0.4648, 0.894], ["O", 0.4923, 0.3531, 0.8664], ["O", 0.2955, 0.0579, 0.9392], ["Si", 0.1134, 0.4666, 0.7545], ["O", 0.3082, 0.5026, 0.6054], ["O", 0.4519, 0.8134, 0.6973], ["O", 0.613, 0.6122, 0.4441], ["Si", 0.9541, 0.4562, 0.8627], ["Si", 0.4741, 0.6893, 0.9153], ["Si", 0.0959, 0.6731, 0.6904], ["O", 0.3446, 0.8614, 0.8374], ["Si", 0.4256, 0.354, 0.4933], ["O", 0.7534, 0.7627, 0.5826], ["O", 0.5591, 0.7183, 0.8734], ["O", 0.6353, 0.1292, 0.9833], ["Hf", 0.1314, 0.4792, 0.6138], ["O", 0.8233, 0.2413, 0.9108], ["O", 0.177, 0.6941, 0.8457], ["Si", 0.4057, 0.9814, 0.5267], ["O", 0.2662, 0.1761, 0.6941], ["Si", 0.224, 0.4138, 0.8976], ["O", 0.497, 0.1857, 0.806], ["O", 0.9714, 0.4596, 0.4825], ["O", 0.9416, 0.8319, 0.5355], ["O", 0.6139, 0.8136, 0.7533], ["Si", 0.3443, 0.5307, 0.5573], ["O", 0.6878, 0.1769, 0.8484], ["O", 0.7696, 0.4088, 0.9733], ["O", 0.3346, 0.9808, 0.7652], ["O", 0.3339, 0.8555, 0.5394], ["O", 0.1622, 0.3338, 0.7413], ["O", 0.1905, 0.5089, 0.7944], ["O", 0.7678, 0.7164, 0.9237], ["O", 0.9618, 0.9771, 0.4711], ["Si", 0.8859, 0.5212, 0.7191], ["Si", 0.4022, 0.2556, 0.6847], ["O", 0.7517, 0.2122, 0.7009], ["O", 0.7733, 0.95, 0.9542], ["Si", 0.2677, 0.5888, 0.8289], ["O", 0.3221, 0.7393, 0.4699], ["O", 0.9531, 0.6475, 0.704], ["O", 0.9695, 0.4693, 0.7581], ["O", 0.6611, 0.6396, 0.8104], ["Hf", 0.307, 0.9128, 0.7051], ["O", 0.9036, 0.4762, 0.9113], ["Si", 0.7065, 0.2863, 0.5185], ["O", 0.2763, 0.2766, 0.9009], ["O", 0.1319, 0.9615, 0.8097], ["O", 0.6821, 0.1796, 0.5531], ["O", 0.5111, 0.7727, 0.9558], ["Si", 0.673, 0.032, 0.5558], ["Si", 0.5072, 0.3308, 0.816], ["O", 0.8829, 0.4151, 0.6824], ["O", 0.1382, 0.1249, 0.4453], ["O", 0.1221, 0.1105, 0.6211], ["O", 0.9056, 0.1072, 0.8386], ["O", 0.6383, 0.611, 0.9948], ["Si", 0.2419, 0.132, 0.8966], ["Hf", 0.2982, 0.1067, 0.6114], ["Si", 0.597, 0.8513, 0.7039], ["Hf", 0.0235, 0.987, 0.861], ["O", 0.4274, 0.9887, 0.4753], ["O", 0.3341, 0.7271, 0.9067], ["O", 0.7601, 0.7318, 0.493], ["Hf", 0.5293, 0.7874, 0.8104], ["O", 0.5691, 0.3247, 0.5022], ["O", 0.3963, 0.3879, 0.7881], ["O", 0.1273, 0.6181, 0.4442], ["O", 0.8747, 0.2198, 0.6305], ["O", 0.0959, 0.4208, 0.8709], ["Hf", 0.9533, 0.0656, 0.613], ["O", 0.9025, 0.5813, 0.8418], ["O", 0.902, 0.8992, 0.636], ["O", 0.3017, 0.0883, 0.8505], ["O", 0.3088, 0.5004, 0.867], ["O", 0.8959, 0.6017, 0.5459], ["O", 0.2286, 0.6179, 0.538], ["Hf", 0.371, 0.5081, 0.745], ["Si", 0.6419, 0.1279, 0.72], ["Si", 0.2778, 0.9843, 0.8135], ["O", 0.3794, 0.6458, 0.7997], ["O", 0.7604, 0.9793, 0.5178], ["O", 0.5125, 0.201, 0.7132], ["Si", 0.2476, 0.7982, 0.874], ["O", 0.7815, 0.2455, 0.4759], ["Si", 0.6477, 0.5351, 0.773], ["O", 0.8829, 0.3435, 0.8396], ["O", 0.7959, 0.3899, 0.538], ["O", 0.4773, 0.5435, 0.9261], ["O", 0.174, 0.5646, 0.7187], ["Si", 0.3306, 0.719, 0.5206], ["O", 0.7191, 0.9912, 0.603], ["O", 0.3806, 0.3974, 0.6956], ["O", 0.6834, 0.0978, 0.7678], ["O", 0.1246, 0.134, 0.9894], ["O", 0.5261, 0.3192, 0.9488], ["O", 0.2292, 0.4653, 0.9459], ["O", 0.9606, 0.0698, 0.5508], ["O", 0.4448, 0.6325, 0.5398], ["O", 0.619, 0.9985, 0.6961], ["Si", 0.1393, 0.2596, 0.6969], ["O", 0.6828, 0.8006, 0.6635], ["Si", 0.8747, 0.2639, 0.6791], ["O", 0.3304, 0.0895, 0.5493], ["Si", 0.614, 0.0958, 0.8136], ["O", 0.0999, 0.6369, 0.6409], ["O", 0.4216, 0.4694, 0.4611], ["O", 0.33, 0.9672, 0.6464], ["Si", 0.8667, 0.3568, 0.9395], ["O", 0.1645, 0.7993, 0.702], ["O", 0.535, 0.5671, 0.7414], ["O", 0.8906, 0.8799, 0.8839], ["O", 0.1177, 0.6328, 0.9852], ["O", 0.1549, 0.8889, 0.8947], ["Hf", 0.7436, 0.617, 0.8728], ["Si", 0.8479, 0.8392, 0.9305], ["O", 0.3397, 0.2509, 0.4711], ["Si", 0.9263, 0.4626, 0.5324], ["O", 0.0334, 0.4193, 0.5647], ["Si", 0.7632, 0.8561, 0.6239], ["O", 0.7567, 0.5446, 0.7392], ["O", 0.0013, 0.2014, 0.7001], ["O", 0.6296, 0.4023, 0.7961], ["O", 0.6139, 0.1164, 0.4407], ["Si", 0.8315, 0.7317, 0.5394], ["O", 0.5398, 0.9756, 0.5484], ["Si", 0.5418, 0.4164, 0.9097], ["O", 0.9884, 0.3133, 0.9638], ["O", 0.9634, 0.8071, 0.9611]]}, "structure_after_r2scan": {"lattice_angstrom": [[10.88, 0.0, 0.0], [0.0, 10.88, 0.0], [0.0, 0.0, 31.403]], "sites_fractional": [["Si", 0.0258, 0.0296, 0.4301], ["Si", 0.2412, 0.2192, 0.431], ["Si", 0.0187, 0.5158, 0.437], ["Si", 0.2327, 0.7132, 0.429], ["Si", 0.5033, 0.0179, 0.4324], ["Si", 0.721, 0.2148, 0.4299], ["Si", 0.5077, 0.5207, 0.4246], ["Si", 0.7186, 0.7134, 0.4424], ["Si", 0.1263, 0.3718, 0.3942], ["Si", 0.372, 0.1173, 0.3851], ["Si", 0.1258, 0.8716, 0.3925], ["Si", 0.3717, 0.625, 0.3819], ["Si", 0.6231, 0.3698, 0.3897], ["Si", 0.8756, 0.1244, 0.388], ["Si", 0.6229, 0.8674, 0.3971], ["Si", 0.8704, 0.6219, 0.3957], ["Si", 0.0006, 0.2536, 0.3469], ["Si", 0.2451, 0.9918, 0.3452], ["Si", 0.9951, 0.7482, 0.349], ["Si", 0.2443, 0.492, 0.3453], ["Si", 0.4981, 0.2493, 0.3453], ["Si", 0.7468, 0.9924, 0.3484], ["Si", 0.5034, 0.7557, 0.346], ["Si", 0.7508, 0.4985, 0.3479], ["Si", 0.125, 0.125, 0.3031], ["Si", 0.375, 0.375, 0.3031], ["Si", 0.125, 0.625, 0.3031], ["Si", 0.375, 0.875, 0.3031], ["Si", 0.625, 0.125, 0.3031], ["Si", 0.875, 0.375, 0.3031], ["Si", 0.625, 0.625, 0.3031], ["Si", 0.875, 0.875, 0.3031], ["Si", 0.0, 0.0, 0.2598], ["Si", 0.25, 0.25, 0.2598], ["Si", 0.0, 0.5, 0.2598], ["Si", 0.25, 0.75, 0.2598], ["Si", 0.5, 0.0, 0.2598], ["Si", 0.75, 0.25, 0.2598], ["Si", 0.5, 0.5, 0.2598], ["Si", 0.75, 0.75, 0.2598], ["Si", 0.125, 0.375, 0.2165], ["Si", 0.375, 0.125, 0.2165], ["Si", 0.125, 0.875, 0.2165], ["Si", 0.375, 0.625, 0.2165], ["Si", 0.625, 0.375, 0.2165], ["Si", 0.875, 0.125, 0.2165], ["Si", 0.625, 0.875, 0.2165], ["Si", 0.875, 0.625, 0.2165], ["Si", 0.0, 0.25, 0.1732], ["Si", 0.25, 0.0, 0.1732], ["Si", 0.0, 0.75, 0.1732], ["Si", 0.25, 0.5, 0.1732], ["Si", 0.5, 0.25, 0.1732], ["Si", 0.75, 0.0, 0.1732], ["Si", 0.5, 0.75, 0.1732], ["Si", 0.75, 0.5, 0.1732], ["Si", 0.125, 0.125, 0.1299], ["Si", 0.375, 0.375, 0.1299], ["Si", 0.125, 0.625, 0.1299], ["Si", 0.375, 0.875, 0.1299], ["Si", 0.625, 0.125, 0.1299], ["Si", 0.875, 0.375, 0.1299], ["Si", 0.625, 0.625, 0.1299], ["Si", 0.875, 0.875, 0.1299], ["Si", 0.003, 0.9983, 0.0846], ["Si", 0.2556, 0.2518, 0.0853], ["Si", 0.9989, 0.502, 0.0881], ["Si", 0.2509, 0.7529, 0.0836], ["Si", 0.4946, 0.005, 0.0847], ["Si", 0.7519, 0.2473, 0.0885], ["Si", 0.4885, 0.5036, 0.0874], ["Si", 0.7503, 0.7534, 0.0873], ["Si", 0.1278, 0.3824, 0.0457], ["Si", 0.3832, 0.1396, 0.0364], ["Si", 0.1376, 0.8871, 0.0374], ["Si", 0.3688, 0.6209, 0.0382], ["Si", 0.6183, 0.3729, 0.0512], ["Si", 0.8712, 0.1237, 0.0431], ["Si", 0.6246, 0.879, 0.0441], ["Si", 0.8791, 0.6298, 0.0451], ["Si", 0.0196, 0.2382, 0.0073], ["Si", 0.2377, 0.0491, 0.9901], ["Si", 0.0165, 0.7425, 0.0022], ["Si", 0.208, 0.5237, 0.9949], ["Si", 0.5389, 0.2499, 0.9962], ["Si", 0.7241, 0.0235, 0.9996], ["Si", 0.5334, 0.7217, 0.0043], ["Si", 0.7294, 0.5094, 0.0123], ["O", 0.0797, 0.1307, 0.8956], ["O", 0.1131, 0.3557, 0.6589], ["O", 0.561, 0.9631, 0.8272], ["O", 0.38, 0.2342, 0.6356], ["Si", 0.813, 0.2246, 0.8593], ["O", 0.3463, 0.3966, 0.5368], ["Si", 0.8929, 0.9775, 0.5179], ["O", 0.6605, 0.4773, 0.8963], ["O", 0.4794, 0.3611, 0.8686], ["O", 0.2842, 0.0647, 0.9398], ["Si", 0.0879, 0.4775, 0.7563], ["O", 0.2889, 0.5011, 0.6056], ["O", 0.428, 0.8205, 0.6965], ["O", 0.6089, 0.6114, 0.4467], ["Si", 0.937, 0.4659, 0.8651], ["Si", 0.4556, 0.6954, 0.9166], ["Si", 0.0725, 0.6799, 0.6903], ["O", 0.3262, 0.8665, 0.839], ["Si", 0.4154, 0.3574, 0.4934], ["O", 0.7403, 0.7655, 0.5829], ["O", 0.5366, 0.7247, 0.8736], ["O", 0.6313, 0.135, 0.985], ["Hf", 0.1132, 0.48, 0.6148], ["O", 0.8094, 0.2466, 0.911], ["O", 0.1577, 0.7004, 0.8482], ["Si", 0.3959, 0.9847, 0.5273], ["O", 0.2388, 0.1793, 0.699], ["Si", 0.2082, 0.4198, 0.8982], ["O", 0.4785, 0.1942, 0.8082], ["O", 0.9653, 0.4656, 0.4829], ["O", 0.9265, 0.8442, 0.538], ["O", 0.5891, 0.8211, 0.7525], ["Si", 0.3287, 0.5305, 0.5576], ["O", 0.6738, 0.1826, 0.8482], ["O", 0.7622, 0.4074, 0.9757], ["O", 0.3224, 0.9803, 0.7665], ["O", 0.3341, 0.8548, 0.5414], ["O", 0.1333, 0.3434, 0.7434], ["O", 0.171, 0.5175, 0.7952], ["O", 0.7504, 0.7281, 0.9228], ["O", 0.9492, 0.9815, 0.4712], ["Si", 0.8628, 0.53, 0.7202], ["Si", 0.3723, 0.258, 0.686], ["O", 0.7262, 0.22, 0.7018], ["O", 0.7703, 0.9566, 0.9564], ["Si", 0.2478, 0.5963, 0.8302], ["O", 0.3171, 0.7427, 0.471], ["O", 0.9291, 0.6555, 0.7036], ["O", 0.9445, 0.4869, 0.7611], ["O", 0.6395, 0.6498, 0.8099], ["Hf", 0.284, 0.92, 0.7052], ["O", 0.8933, 0.4789, 0.9144], ["Si", 0.6975, 0.2951, 0.5185], ["O", 0.2608, 0.2825, 0.9005], ["O", 0.1156, 0.9677, 0.8093], ["O", 0.679, 0.1899, 0.5544], ["O", 0.4992, 0.7752, 0.9571], ["Si", 0.6618, 0.0429, 0.5558], ["Si", 0.4882, 0.3394, 0.8181], ["O", 0.8635, 0.4185, 0.6856], ["O", 0.1329, 0.1243, 0.4476], ["O", 0.0984, 0.111, 0.6218], ["O", 0.8936, 0.1196, 0.8383], ["O", 0.6335, 0.6126, 0.9943], ["Si", 0.2269, 0.1374, 0.8977], ["Hf", 0.2728, 0.1089, 0.6093], ["Si", 0.5736, 0.8581, 0.7028], ["Hf", 0.0091, 0.9975, 0.8609], ["O", 0.4287, 0.9883, 0.477], ["O", 0.3156, 0.7359, 0.9093], ["O", 0.7536, 0.7369, 0.4931], ["Hf", 0.5057, 0.7968, 0.8103], ["O", 0.5582, 0.3281, 0.5036], ["O", 0.3749, 0.3952, 0.7908], ["O", 0.1251, 0.6198, 0.4462], ["O", 0.8552, 0.2234, 0.6326], ["O", 0.0802, 0.4303, 0.8712], ["Hf", 0.9284, 0.0689, 0.6127], ["O", 0.8849, 0.5923, 0.8452], ["O", 0.8859, 0.9016, 0.6383], ["O", 0.2846, 0.0922, 0.8512], ["O", 0.2927, 0.5077, 0.8676], ["O", 0.8919, 0.6109, 0.5464], ["O", 0.2176, 0.6227, 0.5384], ["Hf", 0.3455, 0.5115, 0.7468], ["Si", 0.6164, 0.1341, 0.7198], ["Si", 0.2612, 0.989, 0.8141], ["O", 0.3581, 0.6541, 0.8007], ["O", 0.7422, 0.9847, 0.5172], ["O", 0.4859, 0.2048, 0.7134], ["Si", 0.2295, 0.8049, 0.8759], ["O", 0.7745, 0.2513, 0.4769], ["Si", 0.6236, 0.5441, 0.773], ["O", 0.8642, 0.3555, 0.8409], ["O", 0.7819, 0.4044, 0.5372], ["O", 0.4591, 0.5495, 0.9275], ["O", 0.1485, 0.5734, 0.7202], ["Si", 0.3248, 0.7199, 0.5214], ["O", 0.713, 0.9973, 0.6023], ["O", 0.3528, 0.3995, 0.698], ["O", 0.6582, 0.103, 0.7676], ["O", 0.1164, 0.1352, 0.9912], ["O", 0.5179, 0.3264, 0.9512], ["O", 0.2168, 0.4682, 0.9467], ["O", 0.9386, 0.0806, 0.5507], ["O", 0.4339, 0.6299, 0.5421], ["O", 0.5954, 0.0053, 0.6955], ["Si", 0.1134, 0.2648, 0.6996], ["O", 0.6613, 0.8085, 0.6628], ["Si", 0.8522, 0.2681, 0.6811], ["O", 0.307, 0.0868, 0.5478], ["Si", 0.5951, 0.1029, 0.8144], ["O", 0.0812, 0.6382, 0.6415], ["O", 0.414, 0.474, 0.4619], ["O", 0.3075, 0.9766, 0.6472], ["Si", 0.8575, 0.3574, 0.9411], ["O", 0.1412, 0.8064, 0.7019], ["O", 0.5082, 0.5727, 0.7423], ["O", 0.8794, 0.8904, 0.8849], ["O", 0.1124, 0.6362, 0.9869], ["O", 0.1386, 0.899, 0.8955], ["Hf", 0.7217, 0.629, 0.8727], ["Si", 0.8381, 0.8451, 0.9312], ["O", 0.3321, 0.252, 0.4716], ["Si", 0.9156, 0.471, 0.5319], ["O", 0.0173, 0.4215, 0.5656], ["Si", 0.7486, 0.8595, 0.6239], ["O", 0.731, 0.5524, 0.7386], ["O", 0.9765, 0.205, 0.7033], ["O", 0.6087, 0.4126, 0.7974], ["O", 0.6104, 0.1191, 0.4429], ["Si", 0.8217, 0.7381, 0.5396], ["O", 0.5236, 0.9969, 0.5535], ["Si", 0.5289, 0.4241, 0.9121], ["O", 0.9794, 0.3104, 0.9644], ["O", 0.9526, 0.8021, 0.9606]]}, "definitions": "The barrier for holes is the channel's valence edge less the insulator's, and that for electrons is the insulator's conduction edge less the channel's. By our own rule, the glass's valence edge passes over one filled level for every 20 anions, which in oxides usually puts it 0.2 to 0.7 eV under the highest, and with nitrogen can put it further. Its conduction edge passes over up to as many empty levels that are spread over fewer than ten atoms.", "run_times": ["r²SCAN and HSE06 on the channel's crystal in our DFT code (8 atoms): 26 s on 16 vCPUs (Intel Xeon).", "melt, quench and vibrations of the glass with PET-MAD, 6 runs (105 atoms): 878 to 936 s each on 4 vCPUs (Intel Xeon).", "r²SCAN relaxation of the glass in our DFT code, 6 runs (105 atoms): 92 to 231 s each on 16 vCPUs (AMD EPYC, Intel Xeon).", "levels of the glass in our DFT code, once with HSE06 and twice with dielectric-dependent PBE0, 6 runs (105 atoms): 227 to 608 s each on 16 vCPUs (AMD EPYC, Intel Xeon).", "melt and quench of the insulator on the channel with PET-MAD, 10 runs (224 atoms): 897 to 1,647 s each on 16 vCPUs (AMD EPYC).", "r²SCAN relaxation of the stack in our DFT code, 10 runs (224 atoms): 97 to 243 s each on 16 vCPUs (AMD EPYC, Intel Xeon)."]}